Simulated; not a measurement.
{"formula": "VAuGa2", "space_group": "P4/mmm", "property": "magnetic ground state among collinear orders", "method": {"name": "r²SCAN", "program": "dft", "known_error": "On metals of V to Ni other than oxides and halides in our tests, it told rightly whether a magnet has a net moment or is an antiferromagnet in 82 of 96, made strong magnets' net moments 14% too large on average, and gave moments to 13 of 22 that have no magnetic order. Its competing phases and elements may have used any of our builds. Put on one zero, their energies agreed within 0.13 meV per atom in nine of ten, but about one magnetic run in fifty ended in another state."}, "notes": ["The moments are spins alone, and a site's is that within a sphere whose radius is about 0.4 of its atom's shortest bond.", "The values with spin–orbit coupling rest on a further run, with no atom moved and the spins started along c. All the others leave it out.", "Plain r²SCAN's moments in the antiferromagnetic metals that we tested were about right where the measured ones are large, but 1 to 2 μB too high where those are about 2 μB or less. Plain r²SCAN also gives moments, small or large, to many metals that have no magnetic order."], "caution": "Some of these results are doubtful; see the notes after them.", "structure": {"cell": {"a": 4.069, "c": 3.724}, "sites": [["V", "1a", 0, 0, 0], ["Au", "1c", 0.5, 0.5, 0], ["Ga", "2e", 0, 0.5, 0.5]], "relaxed_in": "r²SCAN", "starting_structure": "a calculated one from the Alexandria database"}, "values": {"magnetic_order": "antiferromagnetic", "kind_of_order_is_decided_in_this_method": true, "net_moment_μB_per_formula_unit": 0.0, "site_moments_μB": {"V": [1.85, -1.85]}, "with_spin_orbit": {"sizes_of_spin_moments_μB": {"V": 1.81}}, "without_it_on_the_same_k_points": {"sizes_of_spin_moments_μB": {"V": 1.82}}, "list_of_orders": [{"order": "the ground state's order (spins opposed in none of the V–V pairs at 3.66 Å and all at 4.10 Å)", "energy_meV_per_magnetic_atom": -106}, {"order": "spins opposed in all of the V–V pairs at 3.66 Å and none at 4.10 Å", "energy_meV_per_magnetic_atom": -58}, {"order": "spins opposed in half of the V–V pairs at 3.66 Å and none at 4.10 Å", "energy_meV_per_magnetic_atom": -41}, {"order": "spins opposed in none of the V–V pairs at 3.66 Å and half at 4.10 Å", "energy_meV_per_magnetic_atom": -28}, {"order": "parallel spins", "energy_meV_per_magnetic_atom": 0}]}, "ground_state": {"method": "r²SCAN", "program": "dft", "energy_above_hull_meV_per_atom": 46}, "notes_on_the_results": {"notes": ["By their coarse meshes of k-points, the list's energies can be several meV off.", "Spins are parallel out to 3.72 Å, and opposed in all of the V–V pairs at 4.07 Å and in all at 5.52 Å. The spins form alternating (110) layers, 2.9 Å apart.", "This is the lowest state found from ten collinear starts. The list's distances and energies, per V, are from rougher runs with fewer k-points, on the structure relaxed from parallel spins. With the two compared states relaxed and with the full k-points, this state lies 111 meV per V below parallel spins. The list leaves out further states, from −18.4 up."]}}